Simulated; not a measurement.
{"material": "amorphous Sn₅₄In₄₆ oxide", "family": "amorphous oxide semiconductors", "design": {"base": "In", "second": "Sn", "second_percent": 54, "third": null, "third_percent": 0, "fourth": null, "fourth_percent": 0}, "nominal_atomic_percent": {"In": 16.61, "O": 63.9, "Sn": 19.49}, "method": "One cell of this glass, which learned potentials quenched from the melt and DFT then relaxed. One cell's values scatter about the glass's. Springs kept the hot anions from pairing. So fast a quench leaves more disorder than a real glass has, and the composition may really crystallise or unmix. VASP then calculated the cells in r²SCAN+rVV10 at one k-point, without spin. A cell counts as relaxed if no force is over 0.15 eV/Å. A learned potential proposes how the ions follow a strain or a field, and directions in which it slides are pinned. That can leave one cell's modulus a fifth too high. The moduli are Voigt's averages, an upper bound. Neighbours are counted within 1.32 times the cation's usual distance to its three nearest anions, and their means are over the cations. The mean bond length averages each kind of bond's median. The formation energy is from the elements' crystals and molecules, whose runs had their own cutoff and k-meshes, with no correction. The electrons' responses are plain r²SCAN's. ε∞ is from our DFT code, by perturbation theory on a 3×3×3 mesh, with the cells as VASP had relaxed them. The ions' part of κ is VASP's, with Born charges from a finite field at one k-point. The spectrum is VASP's, of independent electrons on a 3×3×3 mesh, with the empty bands raised by HSE06's shift. Tauc's line is fitted where α is 30,000 to 200,000 per cm, and no gap is given where it ends well below the cells' lowest transitions. The index is at 633 nm, from our DFT code's ε∞, with that spectrum's dispersion.", "check_against_measurements": {"summary": "Against measurements on dense films and bulk glasses of oxides and oxynitrides, this method's mean error, and its root-mean-square error in a change, were: density 1% low and 5% (45 cases); Young's modulus 18% low and 21% (29 cases); index 1% high and 3% (34 cases); dielectric constant κ 3% low and 37% (76 cases); Tauc gap 13% low and 23% (31 cases, and 1 with no value). Over amorphous materials of all sorts, they were 1% high and 2% for 50 bond lengths, and 1% high and 13% for 53 coordination numbers. No formation energy or thermal conductivity was compared. Those cases had ε∞ from VASP's finite field at one k-point, so the index and κ with our DFT code's ε∞ haven't been compared with measurements.", "properties": {"density": {"bar": "met", "least_change_taken_as_resolved": "12%"}, "Young's modulus": {"bar": "missed, with an error in a change of 21% (23% among films), against a bar of 11% and 64% for predicting no change", "least_change_taken_as_resolved": "26%"}, "refractive index": {"bar": "missed, with an error in a change of 4.1% among films, against a bar of 3.5% and 19% for predicting no change", "least_change_taken_as_resolved": "7%"}, "dielectric constant κ": {"bar": "missed, with an error in a change of 37% (45% among films), against a bar of 15% and 90% for predicting no change", "least_change_taken_as_resolved": "57%"}, "mean bond length": {"bar": "missed, with an error in a change of 2.7% among films, against a bar of 2% and 22% for predicting no change", "least_change_taken_as_resolved": "4%"}, "mean coordination number": {"bar": "missed, with an error in a change of 13% (15% among films), against a bar of 10% and 69% for predicting no change", "least_change_taken_as_resolved": "17%"}}}, "atoms_in_the_cell": {"In": 16, "O": 62, "Sn": 19}, "density_g_per_cm3": 6.718, "youngs_modulus_gpa": 100.194, "mean_coordination": 5.857, "mean_bond_length_angstrom": 2.117, "formation_energy_ev_per_atom": -1.778, "static_dielectric_constant": 17.713, "refractive_index": 2.161, "bulk_modulus_gpa": 113.167, "shear_modulus_gpa": 37.042, "electronic_dielectric_constant": 4.402, "hse06_gap_between_levels_at_gamma_ev": 2.217, "failures": [], "structure_from_the_learned_potential": {"cubic_cell_side_angstrom": 10.81, "positions_angstrom": {"In": [[7.359, 5.222, 10.165], [6.11, 0.244, 6.775], [3.799, 9.244, 0.856], [9.157, 7.623, 1.368], [4.358, 6.397, 9.657], [0.316, 0.526, 8.532], [3.446, 1.554, 1.767], [3.264, 8.995, 4.148], [9.512, 1.761, 0.723], [10.731, 4.555, 1.635], [2.801, 4.273, 4.309], [3.226, 1.051, 5.712], [9.428, 10.445, 3.713], [2.299, 5.448, 7.236], [9.027, 9.067, 6.589], [0.661, 9.946, 0.996]], "O": [[6.087, 9.063, 7.452], [2.018, 0.226, 7.377], [2.561, 0.069, 0.557], [1.367, 5.373, 0.385], [9.128, 4.015, 6.776], [1.41, 3.485, 2.78], [4.669, 7.365, 5.01], [4.341, 3.041, 3.277], [0.917, 4.323, 8.393], [7.302, 7.455, 5.552], [6.291, 6.964, 9.036], [3.817, 7.104, 7.63], [7.593, 0.323, 3.125], [8.573, 8.255, 8.402], [0.352, 6.456, 2.768], [10.128, 1.296, 4.916], [6.549, 3.262, 1.921], [8.316, 3.168, 10.023], [3.391, 5.695, 2.731], [2.137, 8.678, 2.27], [7.035, 0.18, 8.749], [3.766, 9.808, 6.016], [9.937, 6.814, 6.608], [5.277, 1.068, 5.054], [9.756, 1.882, 7.869], [10.397, 0.222, 10.399], [9.236, 5.678, 9.178], [4.399, 1.635, 7.524], [3.456, 4.672, 8.922], [10.077, 9.174, 2.245], [1.712, 8.273, 5.404], [8.12, 0.058, 5.984], [0.036, 7.868, 10.796], [9.401, 3.172, 2.368], [10.757, 0.841, 2.289], [1.929, 1.898, 9.379], [3.908, 4.36, 6.188], [7.496, 8.385, 2.635], [1.423, 5.512, 5.322], [7.536, 2.974, 4.489], [1.909, 2.597, 5.335], [6.222, 5.512, 3.23], [5.624, 9.429, 0.029], [3.308, 9.501, 9.064], [6.901, 2.311, 7.133], [4.821, 8.731, 2.726], [4.82, 1.338, 10.324], [3.421, 3.402, 0.752], [5.238, 0.546, 2.14], [9.854, 8.711, 4.776], [1.443, 7.165, 8.186], [9.03, 5.577, 4.235], [0.011, 3.262, 10.641], [3.236, 7.391, 0.188], [6.455, 5.311, 6.805], [0.09, 9.31, 7.811], [2.509, 0.575, 3.595], [5.976, 3.733, 9.222], [5.597, 5.646, 0.449], [8.079, 8.996, 0.183], [8.629, 5.581, 1.271], [7.583, 0.971, 0.549]], "Sn": [[2.318, 8.903, 7.338], [3.432, 0.671, 9.09], [6.861, 10.098, 1.514], [6.683, 1.858, 9.791], [9.866, 3.747, 8.748], [8.66, 2.096, 6.108], [4.837, 4.487, 1.864], [5.611, 7.237, 6.799], [6.119, 7.458, 3.668], [2.034, 6.767, 1.632], [0.203, 7.026, 4.795], [8.331, 5.707, 6.096], [2.028, 3.767, 10.072], [6.167, 1.8, 3.444], [0.86, 1.861, 3.768], [7.94, 4.407, 2.957], [6.935, 8.993, 9.335], [10.403, 7.458, 8.867], [5.315, 3.577, 7.339]]}}, "structure_relaxed_by_dft": {"cubic_cell_side_angstrom": 10.792, "positions_angstrom": {"In": [[7.349, 5.223, 10.153], [6.074, 0.23, 6.761], [3.802, 9.236, 0.859], [9.152, 7.6, 1.382], [4.349, 6.389, 9.635], [0.306, 0.515, 8.513], [3.427, 1.558, 1.761], [3.265, 9.01, 4.142], [9.498, 1.751, 0.73], [10.715, 4.544, 1.625], [2.794, 4.277, 4.294], [3.213, 1.061, 5.713], [9.407, 10.43, 3.715], [2.29, 5.438, 7.213], [8.996, 9.06, 6.587], [0.661, 9.929, 0.999]], "O": [[6.095, 9.038, 7.431], [2.003, 0.213, 7.351], [2.558, 0.073, 0.538], [1.375, 5.366, 0.371], [9.102, 4.006, 6.767], [1.414, 3.47, 2.762], [4.653, 7.347, 4.997], [4.329, 3.039, 3.271], [0.918, 4.302, 8.359], [7.295, 7.445, 5.533], [6.289, 6.947, 9.023], [3.808, 7.095, 7.613], [7.578, 0.329, 3.117], [8.559, 8.223, 8.389], [0.342, 6.449, 2.755], [10.099, 1.314, 4.911], [6.539, 3.253, 1.903], [8.305, 3.166, 10.005], [3.38, 5.698, 2.717], [2.131, 8.674, 2.272], [7.01, 0.173, 8.733], [3.79, 9.797, 6.017], [9.931, 6.787, 6.598], [5.258, 1.078, 5.044], [9.726, 1.87, 7.856], [10.379, 0.218, 10.385], [9.234, 5.668, 9.171], [4.372, 1.643, 7.522], [3.464, 4.653, 8.887], [10.057, 9.163, 2.25], [1.724, 8.256, 5.394], [8.089, 0.059, 5.965], [0.056, 7.855, 10.789], [9.392, 3.16, 2.376], [10.753, 0.842, 2.285], [1.919, 1.889, 9.367], [3.905, 4.363, 6.162], [7.488, 8.372, 2.642], [1.413, 5.503, 5.301], [7.516, 2.97, 4.485], [1.897, 2.608, 5.332], [6.213, 5.5, 3.224], [5.623, 9.4, 0.026], [3.319, 9.476, 9.043], [6.87, 2.307, 7.13], [4.818, 8.717, 2.72], [4.819, 1.335, 10.313], [3.426, 3.401, 0.734], [5.214, 0.533, 2.134], [9.856, 8.712, 4.787], [1.452, 7.146, 8.183], [9.018, 5.56, 4.227], [0.014, 3.252, 10.623], [3.236, 7.389, 0.184], [6.439, 5.3, 6.793], [0.084, 9.283, 7.804], [2.497, 0.562, 3.603], [5.963, 3.737, 9.22], [5.585, 5.646, 0.451], [8.084, 8.968, 0.183], [8.61, 5.563, 1.268], [7.572, 0.96, 0.546]], "Sn": [[2.325, 8.88, 7.323], [3.424, 0.665, 9.092], [6.857, 10.073, 1.511], [6.678, 1.859, 9.769], [9.85, 3.739, 8.73], [8.625, 2.092, 6.103], [4.826, 4.484, 1.857], [5.601, 7.22, 6.782], [6.106, 7.443, 3.661], [2.022, 6.769, 1.616], [0.199, 7.021, 4.782], [8.319, 5.7, 6.087], [2.026, 3.761, 10.043], [6.149, 1.795, 3.43], [0.853, 1.861, 3.77], [7.927, 4.39, 2.952], [6.931, 8.97, 9.322], [10.393, 7.441, 8.857], [5.285, 3.582, 7.346]]}}, "run_times": ["melt and quench on the learned potential PET-MAD-S 1.6, 6 runs (97 atoms): 2,220 to 4,503 s each on 16 vCPUs (AMD EPYC, Intel Xeon).", "r²SCAN response to a field in our DFT code, 4 runs (97 atoms): 26 to 31 s each on one H100."]}